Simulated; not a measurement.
{"material": "amorphous SiO₂/largely crystalline HfO₂ with an oxide layer of 50% Eu and 50% La", "family": "dipole layers between amorphous silica and largely crystalline hafnia", "design": {"dopant": "La", "codopant": "Eu", "share": 50}, "added_cations_1e14_per_cm2": {"Eu": 3.63, "La": 3.63}, "method": "Learned potentials made this structure. NEP89 quenched the two films, and PET-MAD relaxed them, and then, with every mass set to 25 u, melted the middle of the stack at 5000 K, held it at 3200 K for 4.5 ps, cooled it to 1400 K in 9 ps and then to 100 K, and relaxed it. r²SCAN in VASP at 420 eV (PAW, Γ point, dipole correction) then relaxed it for up to 12 steps, towards 0.12 eV/Å. Atoms tagged 0 stayed where the potentials put them, and those tagged 2 moved as one body. A threshold shift is the vacuum step of a blank, which is the same stack with a layer of HfO₂, less this stack's. The learned potential is poor for open 4f shells, so it melted Y in place of Eu, and only the DFT relaxation tells the two apart. There Eu is trivalent, with its 4f electrons held in the core, so their levels are left out of the gap. Our DFT code has no PAW file of Eu, Gd or Yb with 4f in the core, so VASP calculated these cells. The undoped ones are our DFT code's.", "check_against_measurements": "This method missed its check: for six elements, differences between mean shifts were 0.32 V off, where 0.25 was allowed and predicting no change gives 0.44. That supports a large change's direction, and not its size. The other quantities are unchecked. No measured shift was compared for Eu.", "limits": "There is no silicon channel, gate metal or fixed charge, and the layer was put at the interface by hand. The potentials have no explicit long-range electrostatics. PET-MAD's energies favour large dipoles more than r²SCAN's do, so it probably exaggerates differences between layers. The slab's free faces can set its gap. The melt's height is fixed by an assumed volume for each oxide, which the added thickness mostly repeats.", "note": "This is one small glass. Its step scatters from glass to glass by 0.6 to 1.2 V, depending on the layer, so only the mean of many is a prediction. A state's shares are of its weight inside VASP's PAW spheres, and another division would give other shares.", "zero_of_the_shifts": "The blank only adds HfO₂ to HfO₂, which should shift nothing, yet its vacuum step lies 0.26 ± 0.05 V from that of the stack with no layer, for an unknown cause. So the zero of these shifts is unsure by about that much, and those from the blank were mostly more negative than the measured ones.", "threshold_shift_of_all_cells_V": {"mean": -0.536, "standard_error": 0.068, "cells": 127, "mean_from_the_stack_with_no_layer": -0.275}, "r2SCAN": {"vacuum_step_hafnia_less_silica_eV": -1.007, "slab_gap_eV": 4.414, "highest_filled_state_shares": {"Si": 0.0, "O": 0.86, "Hf": 0.04, "La": 0.02, "Eu": 0.07}, "lowest_empty_state_shares": {"Si": 0.01, "O": 0.16, "Hf": 0.71, "La": 0.08, "Eu": 0.05}, "threshold_shift_V": -0.788, "largest_force_left_eV_per_angstrom": 0.21, "dopants": {"Eu": {"effective_coordination_number": 4.68, "oxygen_bond_angstrom": 2.253, "share_of_its_oxygens_on_Si": 0.25, "share_of_its_oxygens_on_Hf": 0.56}, "La": {"effective_coordination_number": 5.7, "oxygen_bond_angstrom": 2.453, "share_of_its_oxygens_on_Si": 0.17, "share_of_its_oxygens_on_Hf": 0.74}}, "Si_O_Si_bridges": 45, "oxygens_on_one_Si": 6, "O_O_bonds": 0}, "structure_from_the_learned_potentials": {"cell_angstrom": [10.5, 10.5, 29.0], "elements": "Si O O Si O O Si O O O O O O O O O O O Si Si O Si O O O O Si Si O O Si O O Si Si O Si O Si Si O O O O Si Si O O O O O O O Si Si O O O Si Si Si O O Si O O O Si O O O Si O O O O Hf O O O O Hf O O O O Hf O O O O O O Hf O Hf O O Hf O O O O Hf Hf Hf Hf Hf O Hf Hf Hf Hf O Hf Hf Hf O Hf O O O O Hf O Hf O O O O O O O O O O Hf O O Hf O Hf O O La Eu O Eu O O O Eu O O O O O O La O O Eu La La", "tags": "00100110100011011001000010011011101100100111100001101101110010010111010111121121111211222212122221221222112121112122112211122111221212221122211211111111111111111111", "positions_angstrom": [[9.808, 4.388, 5.812], [6.827, 3.411, 7.606], [8.77, 5.137, 11.364], [0.954, 9.727, 6.26], [6.502, 7.398, 5.264], [4.896, 6.66, 9.699], [3.018, 4.49, 8.97], [2.878, 5.903, 8.168], [8.572, 7.323, 9.649], [0.759, 0.532, 5.274], [5.803, 4.938, 5.816], [9.678, 7.114, 7.268], [5.164, 5.581, 12.28], [4.488, 10.185, 10.77], [9.866, 4.404, 7.427], [3.261, 8.505, 9.038], [0.81, 9.178, 13.164], [4.779, 7.23, 7.101], [6.358, 0.833, 6.248], [8.472, 0.712, 10.902], [8.28, 4.0, 5.418], [10.03, 7.358, 5.704], [0.396, 3.266, 5.319], [7.738, 0.859, 7.146], [6.082, 4.37, 10.079], [0.888, 8.255, 5.578], [6.811, 3.658, 6.01], [9.568, 6.402, 10.578], [1.762, 9.869, 10.808], [4.859, 0.7, 6.964], [0.14, 4.292, 8.818], [1.752, 6.814, 13.845], [8.401, 2.254, 11.514], [3.263, 0.778, 7.398], [5.795, 3.288, 8.892], [3.414, 4.723, 10.539], [3.914, 7.117, 8.444], [10.159, 9.804, 7.282], [5.543, 0.943, 10.947], [6.037, 6.415, 6.459], [4.265, 3.652, 8.425], [10.253, 3.628, 12.693], [5.82, 1.802, 9.547], [1.638, 3.734, 8.702], [4.941, 5.377, 10.716], [0.844, 1.93, 6.124], [7.196, 6.24, 7.618], [6.655, 10.052, 5.267], [10.175, 5.834, 5.138], [1.079, 1.276, 12.509], [0.137, 5.729, 9.572], [2.39, 1.992, 6.687], [10.395, 7.216, 11.686], [3.143, 9.886, 9.922], [7.415, 8.677, 5.661], [9.756, 7.25, 14.216], [9.952, 3.296, 9.89], [3.063, 0.729, 8.989], [9.21, 0.554, 7.793], [8.287, 7.394, 8.036], [0.711, 10.28, 11.987], [6.299, 2.237, 5.403], [8.869, 8.301, 5.016], [0.499, 7.56, 13.184], [10.222, 1.77, 7.324], [7.612, 3.366, 15.244], [9.612, 10.343, 11.662], [9.316, 3.569, 11.332], [7.6, 8.695, 7.303], [8.955, 0.589, 9.369], [2.43, 9.941, 6.928], [0.641, 2.488, 13.511], [6.247, 5.354, 20.395], [9.89, 0.173, 20.233], [6.499, 7.723, 19.672], [6.253, 9.043, 23.972], [8.44, 1.574, 15.822], [4.006, 2.853, 17.974], [2.755, 9.046, 23.974], [9.692, 2.683, 19.861], [1.062, 0.338, 18.222], [9.882, 9.489, 18.294], [4.601, 0.318, 18.268], [4.5, 6.64, 21.97], [1.097, 5.551, 18.279], [4.082, 1.434, 15.171], [4.498, 2.642, 23.546], [9.751, 6.604, 23.931], [1.002, 9.365, 22.161], [2.752, 3.791, 23.984], [9.791, 5.375, 20.285], [6.249, 1.35, 23.917], [4.306, 5.475, 18.221], [2.752, 10.48, 22.441], [0.994, 1.394, 21.961], [6.254, 10.481, 22.444], [4.498, 1.39, 21.96], [9.5, 7.848, 19.673], [9.753, 10.484, 22.447], [9.753, 9.048, 23.979], [2.731, 2.873, 20.215], [4.503, 9.363, 22.155], [8.002, 1.394, 21.965], [4.503, 7.896, 23.551], [2.801, 9.646, 18.494], [8.007, 1.507, 19.7], [0.999, 2.642, 23.551], [2.71, 4.215, 18.729], [6.246, 3.791, 23.974], [0.76, 6.77, 19.87], [7.997, 6.393, 19.813], [0.937, 1.645, 19.844], [8.004, 7.897, 23.551], [4.134, 8.353, 19.203], [6.25, 5.231, 22.45], [2.75, 5.232, 22.456], [4.688, 6.543, 19.854], [5.037, 8.748, 14.334], [1.002, 7.898, 23.556], [9.75, 1.352, 23.921], [6.045, 8.876, 16.888], [2.743, 0.266, 20.242], [2.985, 9.775, 16.478], [9.752, 5.234, 22.457], [8.005, 6.642, 21.969], [4.943, 10.128, 15.646], [9.588, 7.925, 16.995], [6.161, 0.274, 20.369], [8.002, 4.116, 22.164], [8.006, 9.365, 22.158], [2.734, 5.717, 20.308], [2.752, 6.603, 23.927], [6.311, 2.634, 19.451], [2.748, 1.349, 23.912], [1.001, 4.118, 22.169], [6.255, 6.601, 23.921], [6.067, 9.426, 18.788], [4.709, 4.615, 15.185], [4.497, 4.114, 22.159], [8.0, 2.645, 23.551], [9.749, 3.793, 23.983], [4.539, 1.739, 19.762], [8.306, 2.317, 17.673], [0.998, 6.645, 21.973], [0.893, 6.791, 16.143], [9.731, 4.132, 18.084], [7.097, 6.469, 14.836], [8.678, 5.07, 14.419], [10.247, 1.952, 14.756], [9.527, 10.456, 16.468], [6.987, 0.167, 11.169], [4.212, 3.048, 13.735], [1.218, 2.92, 18.037], [1.318, 8.265, 18.602], [7.87, 5.32, 18.158], [6.92, 0.398, 15.34], [2.009, 3.045, 14.14], [10.087, 4.964, 16.004], [6.018, 3.995, 17.157], [5.078, 1.908, 12.126], [7.939, 10.224, 18.599], [5.047, 6.548, 14.19], [8.015, 8.59, 15.438], [1.95, 1.509, 16.188]]}, "structure_after_r2SCAN": {"cell_angstrom": [10.5, 10.5, 29.0], "elements": "Si O O Si O O Si O O O O O O O O O O O Si Si O Si O O O O Si Si O O Si O O Si Si O Si O Si Si O O O O Si Si O O O O O O O Si Si O O O Si Si Si O O Si O O O Si O O O Si O O O O Hf O O O O Hf O O O O Hf O O O O O O Hf O Hf O O Hf O O O O Hf Hf Hf Hf Hf O Hf Hf Hf Hf O Hf Hf Hf O Hf O O O O Hf O Hf O O O O O O O O O O Hf O O Hf O Hf O O La Eu O Eu O O O Eu O O O O O O La O O Eu La La", "tags": "00100110100011011001000010011011101100100111100001101101110010010111010111121121111211222212122221221222112121112122112211122111221212221122211211111111111111111111", "positions_angstrom": [[9.808, 4.388, 5.812], [6.827, 3.411, 7.606], [8.779, 5.193, 11.321], [0.954, 9.727, 6.26], [6.502, 7.398, 5.264], [4.897, 6.642, 9.688], [3.018, 4.487, 8.969], [2.878, 5.903, 8.168], [8.6, 7.353, 9.641], [0.759, 0.532, 5.274], [5.803, 4.938, 5.816], [9.678, 7.114, 7.268], [5.196, 5.558, 12.258], [4.487, 10.185, 10.767], [9.866, 4.404, 7.427], [3.289, 8.514, 9.019], [0.899, 9.261, 13.098], [4.779, 7.23, 7.101], [6.358, 0.833, 6.248], [8.468, 0.732, 10.896], [8.28, 4.0, 5.418], [10.03, 7.358, 5.704], [0.396, 3.266, 5.319], [7.738, 0.859, 7.146], [6.095, 4.35, 10.067], [0.888, 8.255, 5.578], [6.811, 3.658, 6.01], [9.621, 6.442, 10.551], [1.736, 9.864, 10.714], [4.859, 0.7, 6.964], [0.149, 4.29, 8.801], [1.898, 6.917, 13.75], [8.387, 2.284, 11.49], [3.263, 0.778, 7.398], [5.796, 3.267, 8.887], [3.42, 4.713, 10.536], [3.914, 7.117, 8.444], [10.159, 9.804, 7.282], [5.555, 0.933, 10.935], [6.037, 6.415, 6.459], [4.265, 3.652, 8.425], [10.316, 3.693, 12.537], [5.827, 1.773, 9.518], [1.643, 3.72, 8.706], [4.954, 5.358, 10.701], [0.844, 1.93, 6.124], [7.196, 6.24, 7.618], [6.655, 10.052, 5.267], [10.175, 5.834, 5.138], [1.124, 1.349, 12.34], [0.164, 5.727, 9.549], [2.39, 1.992, 6.687], [10.509, 7.254, 11.614], [3.153, 9.891, 9.901], [7.415, 8.677, 5.661], [9.871, 7.332, 14.116], [9.898, 3.298, 9.821], [3.08, 0.743, 8.983], [9.21, 0.554, 7.793], [8.287, 7.394, 8.036], [0.734, 10.336, 11.903], [6.299, 2.237, 5.403], [8.869, 8.301, 5.016], [0.616, 7.635, 13.105], [10.222, 1.77, 7.324], [7.712, 3.4, 15.136], [9.619, 10.378, 11.659], [9.286, 3.606, 11.259], [7.6, 8.695, 7.303], [8.951, 0.593, 9.366], [2.43, 9.941, 6.928], [0.682, 2.552, 13.354], [6.405, 5.396, 20.211], [10.038, 0.172, 20.072], [6.658, 7.737, 19.442], [6.411, 9.067, 23.783], [8.512, 1.617, 15.708], [4.291, 2.922, 17.945], [2.913, 9.07, 23.785], [9.874, 2.654, 19.683], [1.234, 0.326, 18.113], [10.034, 9.534, 18.179], [4.736, 0.333, 18.076], [4.658, 6.664, 21.78], [1.274, 5.562, 18.108], [4.053, 1.451, 15.119], [4.656, 2.666, 23.357], [9.91, 6.628, 23.742], [1.16, 9.389, 21.971], [2.91, 3.815, 23.794], [9.944, 5.398, 20.104], [6.407, 1.374, 23.727], [4.433, 5.55, 18.06], [2.91, 10.504, 22.251], [1.152, 1.419, 21.772], [6.412, 10.505, 22.254], [4.656, 1.414, 21.771], [9.674, 7.854, 19.486], [9.911, 10.508, 22.257], [9.911, 9.072, 23.789], [2.864, 2.888, 20.053], [4.661, 9.387, 21.966], [8.16, 1.418, 21.775], [4.662, 7.92, 23.361], [2.958, 9.647, 18.359], [8.161, 1.509, 19.545], [1.157, 2.666, 23.362], [2.892, 4.218, 18.56], [6.405, 3.815, 23.784], [0.93, 6.765, 19.7], [8.155, 6.447, 19.652], [1.125, 1.665, 19.684], [8.163, 7.921, 23.362], [4.304, 8.397, 19.083], [6.408, 5.255, 22.26], [2.908, 5.256, 22.267], [4.848, 6.582, 19.687], [5.077, 8.9, 14.193], [1.16, 7.923, 23.366], [9.908, 1.376, 23.732], [6.125, 8.868, 16.72], [2.915, 0.282, 20.085], [3.066, 9.709, 16.345], [9.91, 5.258, 22.268], [8.163, 6.667, 21.779], [4.994, 10.2, 15.559], [9.704, 8.048, 16.834], [6.316, 0.262, 20.185], [8.161, 4.141, 21.974], [8.164, 9.389, 21.969], [2.89, 5.715, 20.137], [2.91, 6.628, 23.738], [6.499, 2.642, 19.421], [2.906, 1.373, 23.722], [1.159, 4.142, 21.979], [6.413, 6.625, 23.732], [6.206, 9.444, 18.607], [4.83, 4.69, 15.166], [4.655, 4.138, 21.969], [8.158, 2.669, 23.361], [9.907, 3.818, 23.794], [4.713, 1.753, 19.61], [8.37, 2.354, 17.547], [1.156, 6.669, 21.784], [1.001, 6.851, 16.028], [9.889, 4.148, 17.918], [7.175, 6.586, 14.702], [8.748, 5.132, 14.228], [10.233, 1.984, 14.536], [9.792, 10.627, 16.352], [6.997, 0.155, 11.171], [4.236, 3.122, 13.702], [1.434, 2.895, 17.83], [1.48, 8.265, 18.46], [8.036, 5.415, 17.982], [7.008, 0.439, 15.272], [2.018, 3.099, 14.031], [10.219, 5.009, 15.808], [6.188, 4.086, 17.082], [5.128, 1.934, 12.086], [8.085, 10.234, 18.4], [5.058, 6.667, 14.135], [8.092, 8.646, 15.318], [1.801, 1.327, 15.982]]}, "run_times": ["melt and quench of 2 cells with the learned potential PET-MAD, 64 runs (164 atoms): 2,066 to 4,894 s each on 4 vCPUs (AMD EPYC, Intel Xeon).", "r²SCAN relaxation in VASP, 127 runs (164 atoms): 2,316 to 6,812 s each on 16 vCPUs (AMD EPYC, Intel Xeon).", "HSE06 single point in VASP, 4 runs (164 atoms): 1,960 to 2,099 s each on 16 vCPUs (AMD EPYC)."]}